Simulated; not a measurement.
{"formula": "Y4Ag", "space_group": "I4/m", "property": "plasma frequency and Fermi velocity", "method": {"name": "r²SCAN", "program": "The DFT code and BoltzTraP2 26.3.1", "known_error": "In our tests on 28 metals, its plasma frequencies missed the measured ones by 13% in the median and were mostly too high, most of all in the magnets Fe and FeSn, at 1.7 and 2.6 times the measured."}, "notes": ["BoltzTraP2 interpolated the bands from 257 irreducible k-points. The sums over the Fermi surface are at 300 K, without spin–orbit coupling. The plasma frequency is Drude's, unscreened. All electrons are taken to have one mean free path λ, which isn't calculated. Correlations that make electrons heavier are left out.", "These are the figures of the magnetic order that is given, and can change much with that order."], "caution": "The crystal's structure or ground state is in some doubt; see the notes after the results.", "values": {"plasma_frequency_eV": 1.7, "rms_fermi_velocity_1e5_m_per_s": 1.86, "resistivity_times_mean_free_path_1e-16_ohm_m2": 37.1, "lowest_plasma_frequency_eV": 1.57, "highest_plasma_frequency_eV": 1.94, "resistivity_times_mean_free_path_along_best_axis_1e-16_ohm_m2": 30.3, "resistivity_times_mean_free_path_along_worst_axis_1e-16_ohm_m2": 41.8}, "structure": {"cell": {"a": 9.008, "c": 3.664}, "sites": [["Y", "8h", 0.2313, 0.4227, 0], ["Ag", "2a", 0, 0, 0]], "relaxed_in": "r²SCAN", "starting_structure": "a calculated one from the Alexandria database"}, "ground_state": {"method": "r²SCAN", "program": "dft", "energy_above_hull_meV_per_atom": 46, "magnetic_order": "antiferromagnetic"}, "notes_on_the_results": {"notes": ["The plasma frequency is 1.57 eV in the ab plane and 1.94 along c, with a root mean square of 1.70. On their own k-mesh, these sums have 0.96 states per eV and atom at the Fermi level.", "The resistivity times λ is 41.8 × 10⁻¹⁶ Ω m² in the ab plane and 30.3 along c, with a harmonic mean of 37.1.", "The remaining notes are on the crystal's structure and ground state.", "Only some starts reach its moments, and DFT often gives such a metal moments that the real one lacks, so this one's may not be real."]}, "run_times": {"this_property": ["r²SCAN single point with band energies, 5 runs (10 atoms, 324 k-points, spin-polarised): from 36 s (bands at 108 k-points) to 71 s (bands at 320 k-points) on 16 vCPUs (Intel Xeon), summing to 4.3 min.", "BoltzTraP2, band interpolation and Boltzmann transport, 3 runs (10 atoms, 20 bands): from 5 s (44 irreducible k-points) to 6 s (257 irreducible k-points) on 4 vCPUs (Intel Xeon), summing to 17 s.", "Together these used 70 vCPU-minutes."]}}